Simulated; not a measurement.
{"formula": "HfNi2Zn", "space_group": "Fm-3m", "property": "Bader charges", "method": {"name": "r²SCAN, with Bader's analysis of the density", "program": "our DFT code", "known_error": "In our tests on over 100 crystals, our DFT code's and VASP's mean charges of an element differed by 0.01 e in the median, and by about 0.3 e at most, in perchlorates, where our DFT code's match a calculation with all the electrons."}, "notes": ["A Bader charge is not an oxidation state: in a salt it's usually smaller, and in an alloy it also counts how the atoms share the space.", "Our own script averages the atoms' charges, and gives any maximum of the density on a bond between two like atoms of a non-metal or metalloid to those atoms.", "Electrons between the atoms, as in an electride, count as an atom's unless the density has a maximum there.", "The values leave out spin–orbit coupling."], "caution": "The crystal's structure or ground state is in some doubt; see the notes after the results.", "values": {"mean_charges_e": {"Hf": 1.58, "Ni": -0.78, "Zn": -0.02}, "mean_basin_volumes_Å3": {"Hf": 12.8, "Ni": 14.3, "Zn": 12.8}}, "structure": {"cell": {"a": 6.009}, "sites": [["Hf", "4a", 0, 0, 0], ["Ni", "8c", 0.25, 0.25, 0.25], ["Zn", "4b", 0.5, 0.5, 0.5]], "relaxed_in": "r²SCAN", "starting_structure": "a calculated one from the Open Quantum Materials Database"}, "ground_state": {"method": "r²SCAN", "program": "our DFT code", "energy_above_hull_meV_per_atom": 18, "magnetic_order": "none"}, "notes_on_the_results": {"notes": ["The remaining notes are on the crystal's structure and ground state.", "The crystal lies 18 meV per atom above another structure of this formula, one from OQMD in space group P6_3/mmc."]}, "run_times": {"this_property": ["Our DFT code, r²SCAN single point with Bader charges (4 atoms, 16×16×16 k-mesh): 14 s on 4 vCPUs (AMD EPYC)."]}}